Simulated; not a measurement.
{"formula": "WS2", "space_group": "P6_3/mmc", "property": "a dopant's or impurity's charge states, levels and formation energy", "of": {"defect": "interstitial H"}, "series": ["Guests between the atoms in WS2 (P6_3/mmc)", "H between the atoms in different crystals"], "results": {"r²SCAN+rVV10": {"method": {"name": "r²SCAN+rVV10 supercell at one k-point, searched from several starting structures in PBEsol, with more supplied afterwards, corrected for its size, and set against HSE06's band edges, with the energies of the states that are stable or nearly so from a larger supercell of 114 atoms at four k-points", "program": "VASP 6.6.1 for the supercells and the alignment of the band edges, and our DFT code for the host's permittivities, gap in HSE06 and competing phases, with our own scripts for the search, the relaxations and the size correction", "known_error": "As it's run here, 10 levels of interstitial hydrogen were 0.07 eV from measured ones on average, or 25% of their mean depth, and mostly too deep. The tests of the method as it's run here weren't blind: the calculation, and our rules for which values count, were refined after results on those cases had been seen, though nothing was fitted to them. With earlier builds and no larger supercell, a blind test passed our mark on hydrogen in eight semiconductors, whose depths were 0.07 eV from measured ones on average (17% of the mean depth). Formation energies were checked only for 8 interstitial 3d metals in Si, and were 0.43 eV (16%) from measured ones on average, and mostly too low.", "formation_energies": "They are VASP's, all shifted by under 0.01 eV, which is our DFT code's difference from it on single points at a charge of +1, each with its own elements. That is because VASP's PAW files here are lighter."}, "values": {"host_band_gap_in_HSE06_eV": 1.58, "stable_charges": [1, 0, -1], "transition_levels": [{"charges": "+1/0", "above_valence_band_eV": 1.08, "below_conduction_band_eV": 0.5}, {"charges": "0/-1", "above_valence_band_eV": 1.17, "below_conduction_band_eV": 0.41}], "formation_energy_with_fermi_level_at_valence_band_top_eV": {"+1": 1.46, "0": 2.54, "-1": 3.71}, "formation_energy_with_fermi_level_in_mid_gap_eV": 2.25, "growth_for_these_energies": {"favours_the_defect": "most", "chemical_potentials_from_elements_at_0_K_eV": {"H": -0.71}, "in_equilibrium_with": ["H₂ gas at 1000 K and 1 bar"]}, "unpaired_electrons": {"+1": 0, "0": 1, "-1": 0}, "capture_of_a_carrier": {"check_of_the_relaxation_energy": {"method": "r²SCAN+rVV10 in VASP, on its own structures, corrected for each cell's size", "in_the_first_supercell_at_one_k_point_eV": 0.56, "in_114_atoms_with_four_k_points_eV": 0.66}, "charge_before": 0, "captures": "hole", "zero_phonon_line_eV": 1.08, "relaxation_energy_eV": 0.56, "mean_phonon_energy_meV": null, "huang_rhys_factor": null, "classical_barrier_to_nonradiative_capture_eV": null, "emission_peak_if_radiative_eV": 0.53, "emission_width_at_300_K_eV": 0.46}}, "bader_charges": {"method": "Bader's partition of r²SCAN+rVV10's density in our DFT code, on VASP's structures and spins, in units of e. They are usually much smaller than formal charges.", "by_the_cell's_charge": {"+1": {"guest": -0.37, "nearest_neighbours": [{"element": "W", "count": 3, "mean_charge": 1.56, "in_the_perfect_crystal": 1.46}]}, "0": {"guest": 0.03, "nearest_neighbours": [{"element": "S", "count": 1, "mean_charge": -0.54, "in_the_perfect_crystal": -0.73}]}, "−1": {"guest": -0.07, "nearest_neighbours": [{"element": "S", "count": 1, "mean_charge": -0.54, "in_the_perfect_crystal": -0.73}]}}}, "second_code": {"method": "Our DFT code repeated the stable states in r²SCAN+rVV10 as single points on VASP's structures and spins, with its own PAW files and its own energies of the elements. It then searched each for a lower electronic state, with the spin free and the atoms held. The structures, the band edges, any change in a larger supercell and any hydrogen-like estimate are taken from the first calculation, so those aren't checked.", "levels_above_valence_band": {"(+1/0)": {"VASP_eV": 1.08, "dft_eV": 1.09, "difference_as_percent_of_the_gap": 0.8}, "(0/−1)": {"VASP_eV": 1.17, "dft_eV": 1.15, "difference_as_percent_of_the_gap": -0.8}}, "formation_energy_from_the_elements_in_mid_gap": {"VASP_eV": 1.54, "dft_eV": 1.54, "difference_as_percent": 0.2}, "search_by_charge": {"+1": "It found no state more than 0.05 eV lower.", "0": "It found no state more than 0.05 eV lower.", "−1": "It found no state more than 0.05 eV lower."}}, "g0w0": {"method": "Our DFT code ran G₀W₀ from r²SCAN, without spin–orbit coupling, on the host's own cell, with a k-mesh of 5×5×2, and on the defect's closed shells, with the supercell's 54 sites and one k-point. A closed shell's quasiparticle gives the level with the atoms held, and our own code corrects that for the cell's size, taking its charge as a point. It also adds the change that treating the layers as dielectric slabs makes to r²SCAN+rVV10's level in that cell. VASP's energy of the relaxation that follows is added where an electron leaves, and subtracted where one arrives. A level that takes several electrons at once is the mean of its steps. These levels weren't converged in the cell's size or checked against measurements, and a d or f level can depend strongly on the functional from which G₀W₀ starts.", "host's_gap_eV": 1.58, "levels": {"(+1/0)": {"r²SCAN+rVV10's_level_as_percent_of_HSE06's_gap": 68, "G₀W₀'s_level_above_its_valence_band_eV": 1.08, "as_percent_of_its_gap": 68, "steps": [{"from_charge": 1, "to_charge": 0, "G₀W₀'s_level_with_the_atoms_held_eV": 1.32, "r²SCAN+rVV10's_relaxation_energy_eV": 0.22, "change_in_a_larger_supercell_eV": -0.02}]}, "(0/−1)": {"r²SCAN+rVV10's_level_as_percent_of_HSE06's_gap": 74, "G₀W₀'s_level_above_its_valence_band_eV": 1.21, "as_percent_of_its_gap": 77, "steps": [{"from_charge": -1, "to_charge": 0, "G₀W₀'s_level_with_the_atoms_held_eV": 1.16, "r²SCAN+rVV10's_relaxation_energy_eV": 0.09, "change_in_a_larger_supercell_eV": -0.04}]}}}}, "HSE06": {"method": {"name": "HSE06 supercell at one k-point, with the atoms relaxed from where r²SCAN+rVV10 left them after a search in PBEsol, and from the structures that were supplied afterwards, and corrected for its size, with r²SCAN+rVV10's changes of energy in a larger supercell of 114 atoms at four k-points", "program": "Our DFT code, after the semilocal runs in VASP 6.6.1, with our own scripts for the search, the relaxations and the size correction", "known_error": "As it's run here, 10 levels of interstitial hydrogen were 0.06 eV from measured ones on average, or 23% of their mean depth. The tests of the method as it's run here weren't blind: the calculation, and our rules for which values count, were refined after results on those cases had been seen, though nothing was fitted to them. With an earlier build of VASP, no larger supercell and the atoms held, a blind test passed our mark on hydrogen in eight semiconductors, whose depths were 0.09 eV from measured ones on average (20% of the mean depth)."}, "values": {"host_band_gap_eV": 1.59, "stable_charges": [1, 0, -1], "transition_levels": [{"charges": "+1/0", "above_valence_band_eV": 1.03, "below_conduction_band_eV": 0.56}, {"charges": "0/-1", "above_valence_band_eV": 1.11, "below_conduction_band_eV": 0.48}], "capture_of_a_carrier": {"check_of_the_relaxation_energy": {"method": "r²SCAN+rVV10 in VASP, on its own structures, corrected for each cell's size", "in_the_first_supercell_at_one_k_point_eV": 0.56, "in_114_atoms_with_four_k_points_eV": 0.66}, "charge_before": 0, "captures": "hole", "zero_phonon_line_eV": 1.03, "relaxation_energy_eV": 0.6, "mean_phonon_energy_meV": null, "huang_rhys_factor": null, "classical_barrier_to_nonradiative_capture_eV": null, "emission_peak_if_radiative_eV": null, "emission_width_at_300_K_eV": null}}}, "DD-RSH-CAM": {"method": {"name": "DD-RSH-CAM supercell at one k-point, with the atoms relaxed from where r²SCAN+rVV10 left them after a search in PBEsol, and from the structures that were supplied afterwards, and corrected for its size, with r²SCAN+rVV10's changes of energy in a larger supercell of 114 atoms at four k-points", "program": "Our DFT code, after the semilocal runs in VASP 6.6.1, with our own scripts for the search, the relaxations and the size correction", "known_error": "As it's run here, 10 levels of interstitial hydrogen were 0.18 eV from measured ones on average, or 67% of their mean depth, and mostly too deep. We count that as a miss. The tests of the method as it's run here weren't blind: the calculation, and our rules for which values count, were refined after results on those cases had been seen, though nothing was fitted to them. With an earlier build of VASP, no larger supercell and the atoms held, a blind test passed our mark on hydrogen in eight semiconductors, whose depths were 0.13 eV from measured ones on average (29% of the mean depth)."}, "values": {"host_band_gap_eV": 1.62, "stable_charges": [1, 0, -1], "transition_levels": [{"charges": "+1/0", "above_valence_band_eV": 0.99, "below_conduction_band_eV": 0.63}, {"charges": "0/-1", "above_valence_band_eV": 1.14, "below_conduction_band_eV": 0.48}], "capture_of_a_carrier": {"check_of_the_relaxation_energy": {"method": "r²SCAN+rVV10 in VASP, on its own structures, corrected for each cell's size", "in_the_first_supercell_at_one_k_point_eV": 0.56, "in_114_atoms_with_four_k_points_eV": 0.66}, "charge_before": 0, "captures": "hole", "zero_phonon_line_eV": 0.99, "relaxation_energy_eV": 0.68, "classical_barrier_to_nonradiative_capture_eV": 0.03, "emission_peak_if_radiative_eV": null, "emission_width_at_300_K_eV": null}}}}, "formation_energy_from_the_elements_in_mid_gap": {"about": "The guest comes from its element at 0 K, and any atom that it replaces returns to its own, so no compound limits their chemical potentials. The Fermi level is in the middle of HSE06's gap, and each method has its own lowest charge there. The elements have r²SCAN's structures and magnetic orders in each method, but for weak moments and moves worth under 0.05 eV, and any change that r²SCAN found in a larger supercell is added in each. Unless it's noted otherwise, the r²SCAN and rev-vdW-DF2 values are VASP's, shifted by our DFT code's difference from it on single points in r²SCAN. The HSE06 value comes from the same code and supercells as its levels, with no dispersion forces. The rev-vdW-DF2 value comes from single points in VASP on r²SCAN's structures and spins, at each charge within 0.5 eV of the lowest in r²SCAN. HSE06's and rev-vdW-DF2's formation energies haven't been checked against measurements.", "r²SCAN+rVV10": {"program": "VASP, shifted towards our DFT code", "charge": 1, "energy_eV": 1.54}, "HSE06": {"program": "our DFT code", "charge": 1, "energy_eV": 1.71, "by_charge_with_fermi_level_at_valence_band_top_eV": {"+1": 0.92, "0": 1.95, "−1": 3.06}}, "rev-vdW-DF2": {"program": "VASP, shifted towards our DFT code", "charge": 1, "energy_eV": 1.51}, "agreement": {"on_the_sign": "they agree", "spread_eV": 0.2, "spread_as_percent_of_the_mean_size": 13}}, "explaining_quantities": {"about": "These are for the first supercell, and the charges that came out stable, except those whose energy is only an estimate. Each functional relaxes from the last one's structure, and stops once it's predicted to gain under 8 meV more (16 in r²SCAN, after its first step), so distances may be a few hundredths of an Å off its own minimum, or still the last one's. One k-point can split bonds that should be equal, by as much as 6% for a soft centre in a narrow gap, and so a splitting of that size doesn't show a real distortion. A guest's move off its site may be false too. Orbitals are Kohn–Sham ones at the supercell's one k-point, which misses the band edges, and count from that functional's own valence-band top with no correction for the cell's charge, so they aren't transition levels. The nearest atoms needn't all be bonded.", "host_band_edges_on_r²SCAN+rVV10's_structure_with_the_mean_potentials_aligned": {"r²SCAN+rVV10": {"valence_band_top_eV": 0.0, "conduction_band_bottom_eV": 1.15}, "HSE06": {"valence_band_top_eV": -0.25, "conduction_band_bottom_eV": 1.33}}, "host_static_permittivity_in_r²SCAN_principal_values": [5.4], "r²SCAN+rVV10": {"moments_and_shares": "within VASP's atomic spheres", "by_charge": {"+1": {"no_atom_moved_in_this_functional": true, "nearest_atoms_Å": {"W": [1.85, 1.86, 1.87], "S": [2.42]}, "largest_move_of_a_host_atom_Å": 0.05, "the_cell's_moment_μB": 0, "highest_filled_orbital": {"eV": -0.39, "percent_on_the_guest": 0}, "lowest_empty_orbital": {"eV": 0.95, "percent_on_the_guest": 1}}, "0": {"nearest_atoms_Å": {"S": [1.43, 2.52, 2.55, 2.6]}, "largest_move_of_a_host_atom_Å": 0.13, "the_cell's_moment_μB": 1, "moment_on_the_guest_μB": 0.09, "highest_filled_orbital": {"eV": 0.32, "percent_on_the_guest": 9}, "lowest_empty_orbital": {"eV": 1.03, "percent_on_the_guest": 7}}, "-1": {"nearest_atoms_Å": {"S": [1.49, 2.37, 2.44, 2.61]}, "largest_move_of_a_host_atom_Å": 0.23, "the_cell's_moment_μB": 0, "highest_filled_orbital": {"eV": 0.8, "percent_on_the_guest": 8}, "lowest_empty_orbital": {"eV": 1.5, "percent_on_the_guest": 0}}}}, "HSE06": {"moments_and_shares": "Hirshfeld's and Voronoi's, in our DFT code", "by_charge": {"+1": {"no_atom_moved_in_this_functional": true, "nearest_atoms_Å": {"W": [1.85, 1.86, 1.87], "S": [2.42]}, "largest_move_of_a_host_atom_Å": 0.05, "the_cell's_moment_μB": 0, "highest_filled_orbital": {"eV": -0.44, "percent_on_the_guest": 0}, "lowest_empty_orbital": {"eV": 1.39, "percent_on_the_guest": 7}}, "0": {"nearest_atoms_Å": {"S": [1.41, 2.52, 2.54, 2.64]}, "largest_move_of_a_host_atom_Å": 0.13, "the_cell's_moment_μB": 1, "moment_on_the_guest_μB": 0.1, "highest_filled_orbital": {"eV": 0.22, "percent_on_the_guest": 12}, "lowest_empty_orbital": {"eV": 1.46, "percent_on_the_guest": 11}}, "-1": {"nearest_atoms_Å": {"S": [1.43, 2.36, 2.42, 2.66]}, "largest_move_of_a_host_atom_Å": 0.28, "the_cell's_moment_μB": 0, "highest_filled_orbital": {"eV": 0.82, "percent_on_the_guest": 10}, "lowest_empty_orbital": {"eV": 1.95, "percent_on_the_guest": 0}}}}, "DD-RSH-CAM": {"moments_and_shares": "Hirshfeld's and Voronoi's, in our DFT code", "by_charge": {"+1": {"no_atom_moved_in_this_functional": true, "nearest_atoms_Å": {"S": [1.37, 2.6, 2.64, 2.65]}, "largest_move_of_a_host_atom_Å": 0.1, "the_cell's_moment_μB": 0, "highest_filled_orbital": {"eV": -0.36, "percent_on_the_guest": 0}, "lowest_empty_orbital": {"eV": 1.71, "percent_on_the_guest": 6}}, "0": {"nearest_atoms_Å": {"S": [1.41, 2.52, 2.55, 2.63]}, "largest_move_of_a_host_atom_Å": 0.14, "the_cell's_moment_μB": 1, "moment_on_the_guest_μB": 0.1, "highest_filled_orbital": {"eV": 0.23, "percent_on_the_guest": 12}, "lowest_empty_orbital": {"eV": 1.49, "percent_on_the_guest": 11}}, "-1": {"nearest_atoms_Å": {"S": [1.47, 2.37, 2.43, 2.63]}, "largest_move_of_a_host_atom_Å": 0.25, "the_cell's_moment_μB": 0, "highest_filled_orbital": {"eV": 0.81, "percent_on_the_guest": 11}, "lowest_empty_orbital": {"eV": 1.99, "percent_on_the_guest": 0}}}}}, "structure": {"host": {"relaxed_in": "r²SCAN+rVV10", "relaxed_by": "our DFT code", "cell": {"a": 3.17, "c": 12.494}, "sites": [["W", "2c", "1/3", "2/3", 0.25], ["S", "4f", "1/3", "2/3", 0.6249]], "starting_structure": "a measured one from the Crystallography Open Database"}, "defect_in_r²SCAN+rVV10": {"supercell_vectors_Å": [[9.511, 0.0, 0.0], [4.756, 8.237, 0.0], [0.0, 0.0, 12.494]], "the_16_nearest_atoms_from_the_guest_by_charge_Å": {"+1": [["W", -1.61, -0.92, 0.01], ["W", 1.61, -0.92, 0.01], ["W", 0.01, 1.87, 0.01], ["S", 0.01, -1.85, -1.57], ["S", 0.01, -1.84, 1.58], ["S", -1.6, 0.95, -1.57], ["S", -1.6, 0.94, 1.58], ["S", 1.62, 0.95, -1.57], ["S", 1.62, 0.95, 1.58], ["W", 0.0, -3.66, 0.01], ["W", -3.18, 1.85, 0.01], ["W", 3.18, 1.85, 0.01], ["S", -3.17, -1.82, -1.56], ["S", -3.16, -1.82, 1.58], ["S", 3.19, -1.82, -1.56], ["S", 3.18, -1.82, 1.58]], "0": [["S", 0.88, -0.52, -1.0], ["S", -0.63, 2.18, -1.09], ["S", -2.23, -0.57, -1.1], ["S", 0.97, 1.27, 2.05], ["S", -0.62, -1.49, 2.05], ["W", 0.96, 1.26, -2.63], ["W", -0.62, -1.48, -2.63], ["S", -2.21, 1.26, 2.04], ["S", 2.56, 2.17, -1.09], ["S", -0.62, -3.33, -1.08], ["S", 2.55, -1.48, 2.04], ["W", -2.2, 1.26, -2.65], ["W", 0.96, -0.57, 3.61], ["W", 2.58, -1.5, -2.7], ["W", -0.63, 2.17, 3.61], ["W", -2.21, -0.57, 3.61]], "-1": [["S", 1.01, -0.6, -0.92], ["S", -0.46, 2.06, -1.07], ["S", -2.07, -0.69, -1.09], ["S", 1.14, 1.15, 2.04], ["S", -0.45, -1.6, 2.04], ["W", 1.13, 1.13, -2.61], ["W", -0.44, -1.57, -2.61], ["S", -2.03, 1.15, 2.03], ["W", -2.03, 1.14, -2.64], ["S", 2.74, 2.06, -1.09], ["S", -0.44, -3.44, -1.08], ["S", 2.72, -1.6, 2.04], ["W", 1.13, -0.68, 3.6], ["W", -0.45, 2.06, 3.6], ["W", 2.74, -1.61, -2.74], ["W", -2.04, -0.68, 3.6]]}}}, "notes": {"on all the methods": ["Charges from +1 to −1 were calculated, in a supercell of 54 atoms whose images lie 9.5 Å apart. There, at one mean-value k-point, away from Γ, VASP relaxed 53 defect structures with PBEsol, and then, with r²SCAN+rVV10, the best at each charge that the defect held. A relaxation stops, often at its first step in the second functional, once it is predicted to gain under 4 meV more in the first or 8 meV in the second (16 after its first step), and that gain is counted. One that runs out of steps may have up to 50 meV left. That correction takes the crystal as uniform, and served for the search's comparisons of sites, structures and spins in PBEsol and r²SCAN+rVV10, and for relaxation energies. For the formation energies and levels it was then replaced, in each functional and supercell, by a like correction for a Gaussian charge in a stack of dielectric slabs, one for each layer, with 0.8 Å of vacuum between them and the same overall permittivities. That includes a dipole across the nearest gap between layers, whose size was matched to the far atoms' potentials. None of the tests against measurements used the slabs. Of the structures in PBEsol, 36 began from random places, at charges of +1, 0 and −1. Where PBEsol left other forms near the best there, the lowest few were relaxed in r²SCAN+rVV10 too. Last, four in PBEsol began from the best structure of a nearby charge. That stage found no clearly lower state that is counted. Since the first supercell's size can decide between close structures, one more of them, at a charge of +1, was relaxed in r²SCAN+rVV10 in a larger one too. No clearly lower state came of that. After all that, one more structure was supplied, since other runs of ours suggested a lower state or a further stable charge. At +1 there was one that this study's own search had found and passed over, and that the slabs' correction favours more than the uniform one does. That one was relaxed in r²SCAN+rVV10 in the first supercell and, if it was sound there, in the larger one, which decides. That lowered r²SCAN+rVV10's own state by 0.12 eV at +1. No such find was supplied at other charges, whose changes in the larger supercell stay as they were.", "Each layer's mean position in its plane was held, since in a supercell one defect can make whole layers slide, as it couldn't in a large crystal.", "Only the nearest neighbours are listed, so longer bonds may be left out.", "Every value leaves out spin–orbit coupling, which in r²SCAN+rVV10 narrows the host's gap by 0.05 eV (4%).", "The host was relaxed with its symmetry kept. On a coarser k-mesh that both codes took, VASP's gap with the supercell's PAW files differs from our DFT code's in HSE06 by +0.033 eV (+2.1%), and in DD-RSH-CAM by +0.042 eV (+2.6%). The conduction-band bottom is set by our DFT code's gap, so depths below it from VASP's cells would change by as much against VASP's own.", "DD-RSH-CAM's share of exact exchange comes from the electronic permittivity in r²SCAN, and wasn't made self-consistent. Fitted to the screening in the random-phase approximation on r²SCAN's bands, its inverse range is 1.40 Å⁻¹.", "The search can still miss a lower structure. In 91 settled defects of a random sample, twelve further random starting structures at each charge that they held lowered the least energy at some Fermi level by over 0.1 eV in 11, in r²SCAN's first supercell. The median of those falls was 0.4 eV (17% of the gap), and the largest 1.9 eV. Counting unstable charges too, 27 of 424 states fell by over 0.1 eV. This record's values include no such further random structures.", "To scale any error here, 0.1 eV is 6.3% of this crystal's gap in HSE06. The tests and other runs of ours that the methods' notes cite mostly used earlier builds of the programs."], "on r²SCAN+rVV10": ["Aligned by the mean electrostatic potential, HSE06's valence-band top lies 0.25 eV below r²SCAN+rVV10's, and its conduction-band bottom 0.19 eV above r²SCAN+rVV10's, whose gap is 1.15 eV with the supercell's settings. Unless it is said below, a deep level stays put while those edges move, so its depth changes by that edge's shift.", "With r²SCAN+rVV10, VASP also relaxed the states that are stable or nearly so in a larger supercell, of 114 atoms whose images lie 13.8 Å apart, and corrected them likewise. That changed their energies by +0.01 eV at +1, −0.02 eV at 0 and −0.06 eV at −1. In that cell they and the perfect crystal were last relaxed with four k-points in place of one, which by itself changed their energies by up to 0.02 eV, except that a state with a trapped or a widely spread carrier kept one, and takes that change from a state without it. The results include those changes, while the structures and the relaxation that follows a capture are the first cell's. Any other charge takes the change of the nearest one that was repeated. Counting from the valence-band top, the first cell alone gave (+1/0) at 1.11 eV; (0/−1) at 1.20 eV.", "At a charge of +1, it has 3 W at 1.86 Å. At a charge of 0, with one unpaired electron and 60% of the atoms' spin on one W, it has 1 S at 1.43 Å. At a charge of −1, it has 1 S at 1.49 Å.", "At a charge of 0 the defect can capture a hole from the valence-band top, which frees 1.08 eV. The atoms then rearrange, by 3.2 amu^½ Å in mass-weighted distance, and give 0.56 eV to phonons, so the emission peaks at 0.53 eV. An atom moves by 1.5 Å or more, even to the nearest copy of the final structure. Any error in HSE06's gap passes into these energies. One pair of parabolas doesn't describe so long a move, so the phonons' energy, the Huang–Rhys factor and the barrier can't be trusted. In our tests of an earlier version of this method in GaN, emission peaks were 0.15 to 0.9 eV too low, or 4 to 26% of its gap.", "H₂ is taken as no richer than at 1000 K and 1 bar, and all else is at 0 K. ", "The charge 0 is stable by only 0.04 eV, which is within this method's error, so it may not be stable at all.", "The chemical potentials rest on energies at 0 K in r²SCAN+rVV10, by our DFT code, of the elements, the host and any competing phases, each relaxed within its symmetry and searched for lower magnetic states in small cells. Those phases were picked from lists of known and predicted crystals by earlier calculations and learned potentials' estimates, so one may have been missed. Unmeasured cells that seem to be only the host with a little of the guest weren't counted."], "on HSE06": ["Our DFT code then relaxed the perfect cell and five of the defect's structures in HSE06, on the same lattice but without dispersion forces. The perfect cell's atoms moved by up to 0.01 Å, which gained 0.04 eV, and the defect's structures were given the same moves beforehand. The valence-band top and the gap of 1.59 eV are HSE06's by our DFT code for the crystal's own cell, whose atoms were relaxed likewise, but on a k-mesh and with its symmetry kept. That widened the gap by 0.01 eV.", "At each structure's end our DFT code searched for a lower electronic state, with the net spin free. The atoms were held in that search, so it can miss a state that is lower only once they have moved. For the states that count it found none more than 0.03 eV lower.", "Last, this hybrid relaxed the defect straight from each supplied structure. At +1 that gave the state that counts, whose gain on relaxing is from there.", "With r²SCAN+rVV10, VASP also relaxed the states that are stable or nearly so in a larger supercell, of 114 atoms whose images lie 13.8 Å apart, and corrected them likewise. That changed their energies by +0.01 eV at +1, −0.02 eV at 0 and −0.06 eV at −1. In that cell they and the perfect crystal were last relaxed with four k-points in place of one, which by itself changed their energies by up to 0.02 eV, except that a state with a trapped or a widely spread carrier kept one, and takes that change from a state without it. HSE06 wasn't run in that cell, and its energies at those charges are given the same changes. Any other charge takes the change of the nearest one that was repeated.", "As the Fermi level rises through the gap, the defect's charge goes from +1 to 0, then −1. (+1/0) lies 1.03 eV above the valence-band top and 0.56 eV below the conduction-band bottom. (0/−1) lies 1.11 eV above the valence-band top and 0.48 eV below the conduction-band bottom.", "Counting from the valence-band top, the study from r²SCAN+rVV10's energies, in HSE06's gap of 1.58 eV on r²SCAN's structure, has (+1/0) at 1.08 eV; (0/−1) at 1.17 eV.", "At a charge of +1, it has 3 W at 1.86 Å. At a charge of 0, with one unpaired electron and 47% of the atoms' spin on one W, it has 1 S at 1.41 Å. At a charge of −1, it has 1 S at 1.43 Å.", "The defect's own relaxation in HSE06 gained 0.00 eV at +1, 0.02 eV at 0 and 0.03 eV at −1.", "From H₂ gas at 1000 K and 1 bar, whatever else that would form, H⁺ costs 1.63 eV with the Fermi level at the valence-band top.", "At a charge of 0 the defect can capture a hole from the valence-band top, which frees 1.03 eV. The atoms then rearrange, by 3.3 amu^½ Å in mass-weighted distance, and give 0.60 eV to phonons, so the emission peaks at 0.43 eV. An atom moves by 1.5 Å or more, even to the nearest copy of the final structure. Any error in HSE06's gap passes into these energies. One pair of parabolas doesn't describe so long a move, so the phonons' energy, the Huang–Rhys factor and the barrier can't be trusted. By these energies so much of what the capture frees goes to phonons that it would hardly give light, so its peak and width are only for information. This hybrid's light, as it's calculated here, wasn't checked against measurement.", "The charge 0 is stable by only 0.04 eV, which is within this method's error, so it may not be stable at all."], "on DD-RSH-CAM": ["Our DFT code then relaxed the perfect cell and five of the defect's structures in DD-RSH-CAM, on the same lattice but without dispersion forces. The perfect cell's atoms moved by up to 0.01 Å, which gained 0.03 eV, and the defect's structures were given the same moves beforehand. The valence-band top and the gap of 1.62 eV are DD-RSH-CAM's by our DFT code for the crystal's own cell, whose atoms were relaxed likewise, but on a k-mesh and with its symmetry kept. That widened the gap by 0.01 eV. DD-RSH-CAM's share of exact exchange falls from 100% at short range to 9% at long range, which is the inverse of the crystal's electronic permittivity, and is half way between at 0.3 Å. Where a band edge is made of d levels whose shell isn't full, DD-RSH-CAM's gap can be far too wide: by 1 to 3 eV in the monoxides from MnO to NiO (Liu et al., 2020, J. Phys.: Condens. Matter 32, 015502). In our tests it is 0.7 eV too wide in TiO₂, whose shell is empty, and in LiCoO₂, whose cobalt has no moment, it is 6.5 eV where HSE06 gives 4.2.", "At each structure's end our DFT code searched for a lower electronic state, with the net spin free. The atoms were held in that search, so it can miss a state that is lower only once they have moved. For the states that count it found none more than 0.03 eV lower.", "Last, this hybrid relaxed the defect straight from each supplied structure. At +1 that gave no clearly lower state that is counted.", "With r²SCAN+rVV10, VASP also relaxed the states that are stable or nearly so in a larger supercell, of 114 atoms whose images lie 13.8 Å apart, and corrected them likewise. That changed their energies by +0.01 eV at +1, −0.02 eV at 0 and −0.06 eV at −1. In that cell they and the perfect crystal were last relaxed with four k-points in place of one, which by itself changed their energies by up to 0.02 eV, except that a state with a trapped or a widely spread carrier kept one, and takes that change from a state without it. DD-RSH-CAM wasn't run in that cell, and its energies at those charges are given the same changes. Any other charge takes the change of the nearest one that was repeated.", "As the Fermi level rises through the gap, the defect's charge goes from +1 to 0, then −1. (+1/0) lies 0.99 eV above the valence-band top and 0.63 eV below the conduction-band bottom. (0/−1) lies 1.14 eV above the valence-band top and 0.48 eV below the conduction-band bottom.", "Counting from the valence-band top, the study from r²SCAN+rVV10's energies, in HSE06's gap of 1.6 eV, has (+1/0) at 1.08 eV; (0/−1) at 1.17 eV. That puts (+1/0) 0.50 eV and (0/−1) 0.41 eV below HSE06's conduction-band bottom.", "At a charge of +1, it has 1 S at 1.37 Å. At a charge of 0, with one unpaired electron and 48% of the atoms' spin on one W, it has 1 S at 1.41 Å. At a charge of −1, it has 1 S at 1.47 Å.", "The defect's own relaxation in DD-RSH-CAM gained 0.00 eV at +1, 0.02 eV at 0 and 0.02 eV at −1.", "From H₂ gas at 1000 K and 1 bar, whatever else that would form, H⁺ costs 1.62 eV with the Fermi level at the valence-band top.", "At a charge of 0 the defect can capture a hole from the valence-band top, which frees 0.99 eV. The atoms then move, by 2.6 amu^½ Å in mass-weighted distance, and give 0.68 eV to phonons, so the emission peaks at 0.31 eV. By the forces that set off that motion, the phonons' mean energy is 51 meV, and so the Huang–Rhys factor is 13. That makes the band 0.44 eV wide at half its height in the cold, and 0.51 eV at 300 K. The two states' parabolas cross 0.03 eV up, which is the classical barrier to capture without light. Any error in DD-RSH-CAM's gap passes into these energies. Stiff modes rule the phonons' mean energy, so the Huang–Rhys factor is a lower bound. By these energies so much of what the capture frees goes to phonons that it would hardly give light, so its peak and width are only for information. This hybrid's light, as it's calculated here, wasn't checked against measurement.", "The charge 0 is stable by only 0.07 eV, which is within this method's error, so it may not be stable at all."]}, "run_times": ["HSE06 single point, with a search for lower states, in our DFT code, 2 runs (54 to 55 atoms): 10 to 17 s each on one H200.", "HSE06 relaxation, with a search for lower states, in our DFT code, 5 runs (54 to 55 atoms): 14 to 24 s each on one H200.", "HSE06 band edges of the host in our DFT code, 2 runs (6 atoms): 16 s each on 16 vCPUs (Intel Xeon).", "HSE06 relaxation of the host's own cell in our DFT code (6 atoms): 15 s on 8 vCPUs (AMD EPYC).", "DD-RSH-CAM single point, with a search for lower states, in our DFT code, 2 runs (54 to 55 atoms): 16 to 24 s each on one H200.", "DD-RSH-CAM relaxation, with a search for lower states, in our DFT code, 5 runs (54 to 55 atoms): 18 to 34 s each on one H200.", "DD-RSH-CAM band edges of the host in our DFT code, 2 runs (6 atoms): 20 to 51 s each on 16 vCPUs (Intel Xeon).", "DD-RSH-CAM relaxation of the host's own cell in our DFT code (6 atoms): 13 s on 8 vCPUs (AMD EPYC).", "HSE06 relaxation, with a search for lower states, in our DFT code, 2 runs (55 atoms): 16 to 17 s each on one H100.", "HSE06 single point of a reference in our DFT code (2 atoms): 5 s on 8 vCPUs (AMD EPYC).", "DD-RSH-CAM relaxation, with a search for lower states, in our DFT code (55 atoms): 26 s on one H100.", "DD-RSH-CAM single point of a reference in our DFT code (2 atoms): 18 s on 8 vCPUs (Intel Xeon).", "r²SCAN+rVV10 single point, with a search for lower states, in our DFT code, 4 runs (54 to 55 atoms): 46 to 174 s each on 8 vCPUs (AMD EPYC, Intel Xeon).", "r²SCAN+rVV10 single point of a reference in our DFT code (2 atoms): 4 s on 8 vCPUs (AMD EPYC).", "G₀W₀ of the host in our DFT code (6 atoms): 14 s on 16 vCPUs (Intel Xeon).", "G₀W₀ of a doped supercell in our DFT code, 2 runs (55 atoms): 61 to 159 s each on 16 vCPUs (AMD EPYC, Intel Xeon)."]}